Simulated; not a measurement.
{"formula": "ZnS", "space_group": "P3m1", "property": "Seebeck coefficient against doping and temperature", "of": {"carriers": "electrons"}, "method": {"name": "Boltzmann equation at a constant relaxation time, on HSE06's bands with spin–orbit coupling, as our own script fitted them to its levels and r²SCAN's", "program": "The DFT code and BoltzTraP2 26.3.1", "known_error": "In our only tests with gaps over 1 eV in r²SCAN, on three oxides and TiCoSb, whose gaps reach 2.2 eV, it fell short of all 14 measured coefficients, typically by a third. Our checks add no k-points between the lines that a note describes, so a value can occasionally be off by several times what they show, above all where many bands cross near an edge, as in a supercell."}, "notes": ["Each mass is that of one parabolic band with as many electrons and the same conductivity or Seebeck coefficient.", "The values without an axis are for grains of all orientations side by side.", "While one sign of carrier conducts, the coefficient depends on how the relaxation time changes with energy, and not on its length. The second set of values has scattering in proportion to the density of states, which in doped crystals missed measurements by more, nearly always falling short, and sometimes had the wrong sign.", "The highest power factor is sought among the dopings of 10¹⁷ to 10²¹ per cm³ that give the coefficient the carriers' own sign, and leave the Fermi level within 0.5 eV of the gap.", "Doping only moves the Fermi level in the static crystal's bands, which is crude at 10²¹ per cm³. Phonon drag and polarons are left out, and whether the crystal can be so doped or so heated isn't calculated.", "The remaining notes are on the crystal's structure and ground state.", "The gap in r²SCAN is typically 20 to 30% too narrow, by our tests."], "caution": "Some of these results are doubtful; see the notes after them.", "structure": {"cell": {"a": 3.809, "c": 24.933}, "sites": [["Zn", "1a", 0, 0, 0], ["Zn", "1a", 0, 0, 0.2502], ["Zn", "1a", 0, 0, 0.5004], ["Zn", "1b", "1/3", "2/3", 0.125], ["Zn", "1b", "1/3", "2/3", 0.3754], ["Zn", "1b", "1/3", "2/3", 0.7502], ["Zn", "1c", "2/3", "1/3", 0.6252], ["Zn", "1c", "2/3", "1/3", 0.8752], ["S", "1a", 0, 0, 0.0936], ["S", "1a", 0, 0, 0.3439], ["S", "1a", 0, 0, 0.594], ["S", "1b", "1/3", "2/3", 0.2187], ["S", "1b", "1/3", "2/3", 0.4691], ["S", "1b", "1/3", "2/3", 0.8439], ["S", "1c", "2/3", "1/3", 0.7188], ["S", "1c", "2/3", "1/3", 0.9688]], "relaxed_in": "r²SCAN", "starting_structure": "a calculated one from the Materials Project"}, "values": {"net_doping_per_cm3": [1e+18, 1e+19, 1e+20, 1e+21], "seebeck_coefficient_microvolt_per_K": {"300 K": [-290, -118, -30, null], "600 K": [-378, -190, -60, null], "900 K": [-431, -239, -88, null]}, "seebeck_coefficient_with_scattering_by_density_of_states_microvolt_per_K": {"300 K": [-245, -83, -13, null], "600 K": [-329, -145, -27, null], "900 K": [-379, -188, -45, null]}, "seebeck_coefficient_by_axis_microvolt_per_K": {"a": {"300 K": [-290, -118, -30, null], "600 K": [-380, -192, -60, null], "900 K": [-434, -242, -88, null]}, "c": {"300 K": [-290, -118, -31, null], "600 K": [-375, -186, -58, null], "900 K": [-425, -232, -86, null]}}, "conductivity_over_relaxation_time_1e18_per_ohm_m_s": {"300 K": [0.13, 1.3, 10, null], "600 K": [0.13, 1.2, 10, null], "900 K": [0.12, 1.2, 9.9, null]}, "conductivity_over_relaxation_time_by_axis_1e18_per_ohm_m_s": {"a": {"300 K": [0.13, 1.3, 11, null], "600 K": [0.13, 1.2, 10, null], "900 K": [0.12, 1.2, 10, null]}, "c": {"300 K": [0.14, 1.4, 8.8, null], "600 K": [0.13, 1.3, 9.1, null], "900 K": [0.12, 1.2, 9.1, null]}}, "fermi_level_above_the_conduction_band_bottom_eV": {"300 K": [-0.02, 0.07, 0.34, null], "600 K": [-0.1, 0.04, 0.33, null], "900 K": [-0.2, 0.0, 0.32, null]}, "conductivity_mass_in_electron_masses": {"300 K": [0.21, 0.22, 0.28, null], "600 K": [0.22, 0.23, 0.28, null], "900 K": [0.23, 0.24, 0.29, null]}, "seebeck_mass_in_electron_masses": {"300 K": [0.2, 0.21, 0.22, null], "600 K": [0.2, 0.2, 0.22, null], "900 K": [0.21, 0.21, 0.22, null]}, "highest_power_factor_over_relaxation_time_1e10_W_per_m_K2_s": {"300 K": 1.8, "600 K": 4.8, "900 K": 8.2}, "doping_at_that_power_factor_per_cm3": {"300 K": 8e+18, "600 K": 2e+19, "900 K": 4e+19}, "seebeck_coefficient_at_that_power_factor_microvolt_per_K": {"300 K": -133, "600 K": -143, "900 K": -144}, "gap_of_these_bands_eV": 3.38}, "ground_state": {"method": "r²SCAN", "program": "dft", "energy_above_hull_meV_per_atom": 0, "magnetic_order": "none"}, "notes_on_the_results": {"notes": ["The bands are r²SCAN's, corrected by a fit to HSE06's own levels at 35 k-points. Near the edges the fit misses a point that is left out of it by about 2 meV, on average.", "The bands have a gap of 3.38 eV, against a gap of 2.72 eV in r²SCAN with spin–orbit coupling.", "The sums count the calculated bands' states within 1.2 eV of the band edges, with BoltzTraP2's limit on the Fermi function's argument (fd._FD_XMAX) set to 60. For the second set, our script finds the mean squared velocity at each energy in bins of 0.005 meV, on up to eight randomly shifted k-meshes.", "BoltzTraP2 interpolated the bands from 247 k-points that symmetry leaves distinct, and misses further points near the edges by about 2 meV. The crystal's lattice planes lie up to 24.9 Å apart, so each k-point near a band edge was put on a line of 16 across the zone, at right angles to those planes. As a check, the sums were repeated with lines of half as many, and with a Fourier series that is smoother from one line to the next, each time with other random shifts. That changes the given tables of Seebeck coefficients and conductivities by 5% or less, with a coefficient's size taken as at least 86 μV/K and at most 500.", "A null Seebeck coefficient at one doping is where the Fermi level would lie over 0.5 eV beyond the gap, which wasn't calculated."]}, "run_times": {"this_property": ["r²SCAN+SOC single point with band energies, 7 runs (16 atoms, 36 k-points): from 14 s (bands at 5 k-points) to 2.4 min (bands at 71 k-points) on 16 vCPUs, summing to 8.3 min.", "Gaussian-process model of a hybrid's correction to the bands, 3 runs: 1 to 2 s each on 4 vCPUs (AMD EPYC), summing to 4 s.", "HSE06+SOC single point with band energies, 4 runs (16 atoms, 25 k-points, light settings): from 2.6 min (bands at 6 k-points) to 3.1 min (bands at 9 k-points) on 32 vCPUs (AMD EPYC), summing to 12 min.", "BoltzTraP2, band interpolation and Boltzmann transport, 3 runs (16 atoms, 48 bands): from 34 s (131 irreducible k-points) to 1.9 min (247 irreducible k-points) on 4 vCPUs (AMD EPYC), summing to 4.3 min.", "Together these used 8.7 vCPU-hours."]}}